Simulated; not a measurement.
{"formula": "CrOF3", "space_group": "P4_1", "property": "piezoelectric response", "method": {"name": "r²SCAN+U (U = 1 eV on Cr), from the Berry phases and stresses of strained cells, the Born charges and the vibrations at Γ, at 0 K", "program": "dft", "known_error": "In our tests of r²SCAN on three crystals like wurtzite, d₃₃ was 2 to 20% from the measured one, and a soft crystal's coefficients, or those whose electrons' and atoms' parts largely cancel, can be much further off; none of those tests was on a magnet."}, "notes": ["The coefficients are the independent ones of one domain, in Voigt's notation, with x along a and y in the plane of a and b. e is for a held strain, and d for a free crystal.", "The remaining notes are on the crystal's structure and ground state.", "In our tests on five chlorides and bromides, the gap in r²SCAN with a U was up to 1.5 eV too narrow. We have tested no fluoride, whose gap may be several eV too narrow.", "r²SCAN+U can choose the wrong magnetic order, or give one to a crystal that really has none."], "caution": "Some of these results are doubtful; see the notes after them.", "structure": {"cell": {"a": 5.152, "c": 8.871}, "sites": [["Cr", "4a", 0.0713, 0.3883, 0], ["O", "4a", 0.1827, 0.5792, 0.4143], ["F", "4a", 0.0651, 0.8183, 0.6621], ["F", "4a", 0.0771, 0.6489, 0.1241], ["F", "4a", 0.2944, 0.5554, 0.8768]], "relaxed_in": "r²SCAN+U (U = 1 eV on Cr)", "starting_structure": "a calculated one from the Materials Project"}, "values": {"largest_longitudinal_e_C_per_m2": null, "largest_longitudinal_d_pC_per_N": null, "largest_shear_d_pC_per_N": null, "size_of_hydrostatic_d_pC_per_N": null, "largest_longitudinal_g_mV_m_per_N": null, "largest_thickness_coupling_k2_percent": null, "largest_shear_thickness_coupling_k2_percent": null, "largest_clamped_film_e31f_C_per_m2": null, "largest_harvesting_figure_GPa": null, "e_C_per_m2": null, "d_pC_per_N": null}, "ground_state": {"method": "r²SCAN+U", "program": "dft", "energy_above_hull_meV_per_atom": 165, "magnetic_order": "ferromagnetic"}, "notes_on_the_results": {"notes": ["No reliable coefficients were found. With the atoms free, the lowest eigenvalue of the elastic constants, which counts a shear's constant twice, is −20.9 GPa. That rests on the vibration at 21 cm⁻¹, a small error in which would change it greatly, so the calculation can't tell whether the crystal is mechanically stable. The lowest eigenvalue belongs to a strain in the proportions ε₁ = 1, ε₂ = −1, ε₆ = −0.2, with x along a and y in the plane of a and b. What the strained cells gave in r²SCAN+U follows. Those numbers are for a cell that is held in this shape, and don't count as results. Elastic constants, with the atoms free and no field: C₁₁ = 34.8, C₁₂ = 54.9, C₁₃ = 16.2, C₃₃ = 89.7, C₄₄ = 28.4, C₆₆ = 34.8 and C₁₆ = 4.3 GPa. Piezoelectric stress coefficients, with x along a and y in the plane of a and b: e₁₄ = −0.04, e₁₅ = −0.30, e₃₁ = −0.40 and e₃₃ = −0.18 C/m².", "The lowest vibration at Γ, at 21 cm⁻¹, is too near zero to tell whether the crystal would distort."]}, "run_times": {"this_property": ["r²SCAN+U finite-difference Γ-point phonons with their ground state (20 atoms, 64 k-points, spin-polarised): 15 min on 16 vCPUs (AMD EPYC).", "r²SCAN+U single point with Berry-phase polarisation, 35 runs (20 atoms, spin-polarised): from 58 s (75 k-points) to 2.9 min (144 k-points) on 16 vCPUs (AMD EPYC), summing to 70 min.", "r²SCAN+U single point with Berry-phase polarisation (20 atoms, 75 k-points, spin-polarised): 1.8 min on 4 vCPUs (AMD EPYC).", "HSE06 single point (20 atoms, 16 k-points, spin-polarised): 2.7 min on 16 vCPUs (AMD EPYC).", "HSE06 DFPT permittivity and Born charges with their ground state (20 atoms, 16 k-points, spin-polarised): 14 min on 16 vCPUs (AMD EPYC).", "Together these used 27 vCPU-hours."]}}